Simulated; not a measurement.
{"formula": "CuScW2O8", "space_group": "P-1", "property": "Seebeck coefficient against doping and temperature", "of": {"carriers": "holes"}, "method": {"name": "Boltzmann equation at a constant relaxation time, on HSE06's bands with spin–orbit coupling, as our own script fitted them to its levels and r²SCAN's", "program": "The DFT code and BoltzTraP2 26.3.1", "known_error": "In our only tests with gaps over 1 eV in r²SCAN, on three oxides and TiCoSb, whose gaps reach 2.2 eV, it fell short of all 14 measured coefficients, typically by a third."}, "notes": ["BoltzTraP2 interpolated the bands from 326 k-points that symmetry leaves distinct, and misses further points near the edges by about 1 meV.", "Each mass is that of one parabolic band with as many holes and the same conductivity or Seebeck coefficient.", "The values without an axis are for grains of all orientations side by side. In so low a symmetry the axes are the conductivity's principal ones, which are found anew at each doping and temperature.", "While one sign of carrier conducts, the coefficient depends on how the relaxation time changes with energy, and not on its length. The second set of values has scattering in proportion to the density of states, which in doped crystals missed measurements by more, nearly always falling short, and sometimes had the wrong sign.", "The highest power factor is sought among the dopings of 10¹⁷ to 10²¹ per cm³ that give the coefficient the carriers' own sign, and leave the Fermi level within 0.5 eV of the gap.", "Doping only moves the Fermi level in the static crystal's bands, which is crude at 10²¹ per cm³. Phonon drag and polarons are left out, and whether the crystal can be so doped or so heated isn't calculated.", "The remaining notes are on the crystal's structure and ground state.", "r²SCAN binds monovalent Cu in oxides too weakly against divalent Cu and the metal, by about 0.1 eV for each Cu atom in our test against measurement. So it makes Cu₂O unstable against CuO and Cu, though the real one is stable.", "r²SCAN puts Cu's and Ag's filled d levels too high, so such a compound's gap is typically 0.8 to 1.5 eV too narrow, and can close."], "structure": {"cell": {"a": 4.983, "b": 5.815, "c": 5.874, "alpha": 69.3, "beta": 65.46, "gamma": 89.54}, "sites": [["Cu", "1a", 0, 0, 0], ["Sc", "1e", 0.5, 0.5, 0], ["W", "2i", 0.2581, 0.8197, 0.4863], ["O", "2i", 0.1678, 0.1767, 0.2967], ["O", "2i", 0.2521, 0.6954, 0.251], ["O", "2i", 0.2784, 0.5617, 0.7531], ["O", "2i", 0.343, 0.0324, 0.7026]], "relaxed_in": "r²SCAN", "starting_structure": "a calculated one from the Alexandria database"}, "values": {"net_doping_per_cm3": [1e+18, 1e+19, 1e+20, 1e+21], "seebeck_coefficient_microvolt_per_K": {"300 K": [628, 430, 240, 97], "600 K": [732, 533, 337, 155], "900 K": [774, 575, 378, 183]}, "seebeck_coefficient_with_scattering_by_density_of_states_microvolt_per_K": {"300 K": [554, 357, 168, 28], "600 K": [655, 457, 261, 85], "900 K": [712, 514, 316, 128]}, "seebeck_coefficient_by_axis_microvolt_per_K": {"best conducting": {"300 K": [633, 435, 246, 103], "600 K": [736, 538, 342, 157], "900 K": [775, 577, 379, 183]}, "second": {"300 K": [631, 433, 243, 94], "600 K": [731, 533, 336, 153], "900 K": [772, 574, 376, 181]}, "third": {"300 K": [605, 407, 214, 69], "600 K": [713, 515, 320, 149], "900 K": [769, 571, 374, 186]}}, "conductivity_over_relaxation_time_1e18_per_ohm_m_s": {"300 K": [0.0097, 0.096, 0.93, 7.1], "600 K": [0.0067, 0.067, 0.65, 5.5], "900 K": [0.0048, 0.048, 0.48, 4.2]}, "conductivity_over_relaxation_time_by_axis_1e18_per_ohm_m_s": {"best conducting": {"300 K": [0.015, 0.15, 1.5, 12], "600 K": [0.011, 0.11, 1.1, 9.3], "900 K": [0.0081, 0.081, 0.8, 7.1]}, "second": {"300 K": [0.0094, 0.094, 0.91, 7.0], "600 K": [0.0066, 0.065, 0.64, 5.3], "900 K": [0.0047, 0.047, 0.47, 4.1]}, "third": {"300 K": [0.0043, 0.043, 0.4, 2.1], "600 K": [0.0025, 0.024, 0.24, 1.8], "900 K": [0.0017, 0.017, 0.17, 1.4]}}, "fermi_level_below_the_valence_band_top_eV": {"300 K": [-0.12, -0.06, 0.0, 0.1], "600 K": [-0.32, -0.2, -0.08, 0.06], "900 K": [-0.54, -0.36, -0.18, 0.01]}, "conductivity_mass_in_electron_masses": {"300 K": [2.9, 2.9, 3.0, 4.0], "600 K": [4.2, 4.2, 4.3, 5.1], "900 K": [5.8, 5.8, 5.9, 6.7]}, "seebeck_mass_in_electron_masses": {"300 K": [2.8, 2.8, 2.9, 3.5], "600 K": [3.2, 3.2, 3.2, 3.2], "900 K": [2.9, 2.9, 2.9, 2.8]}, "highest_power_factor_over_relaxation_time_1e10_W_per_m_K2_s": {"300 K": 7.0, "600 K": 13, "900 K": 14}, "doping_at_that_power_factor_per_cm3": {"300 K": 5e+20, "600 K": 8e+20, "900 K": 9e+20}, "seebeck_coefficient_at_that_power_factor_microvolt_per_K": {"300 K": 129, "600 K": 172, "900 K": 189}, "gap_of_these_bands_eV": 2.08}, "ground_state": {"method": "r²SCAN", "program": "dft", "energy_above_hull_meV_per_atom": 28, "magnetic_order": "none"}, "notes_on_the_results": {"notes": ["The bands are r²SCAN's, corrected by a fit to HSE06's own levels at 49 k-points. Near the edges the fit misses a point that is left out of it by about 4 meV, on average.", "The bands have a gap of 2.08 eV, against a gap of 1.08 eV in r²SCAN with spin–orbit coupling.", "Within 0.3 eV of their top, the valence bands have maxima at the zone-boundary point k = (0.5, 0, 0) (one valley). Here k is in the reciprocal axes of the conventional cell. Valleys with a barrier of under 15 meV between them count as one.", "The remaining notes are on the crystal's structure and ground state.", "Another structure of this formula, one from the Materials Project in space group C2/c, lies 26 meV per atom below the crystal."]}, "run_times": {"this_property": ["r²SCAN+SOC single point with band energies, 6 runs (12 atoms, 64 k-points): from 11 s (bands at 19 k-points) to 39 s (bands at 98 k-points) on 16 vCPUs, summing to 1.9 min.", "Gaussian-process model of a hybrid's correction to the bands, 3 runs: 1 to 2 s each on 4 vCPUs (AMD EPYC), summing to 4 s.", "HSE06+SOC single point with band energies, 2 runs (12 atoms, 36 k-points, light settings): 48 s (bands at 18 k-points) and 50 s (bands at 12 k-points) on 16 vCPUs (AMD EPYC).", "BoltzTraP2, band interpolation and Boltzmann transport (12 atoms, 7 bands, 326 irreducible k-points): 6 s on 4 vCPUs (AMD EPYC).", "BoltzTraP2, band interpolation and search for valleys (12 atoms, 7 bands, 326 irreducible k-points): 3 s on 4 vCPUs (AMD EPYC).", "Together these used 58 vCPU-minutes."]}}